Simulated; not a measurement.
{"material": "Al₃Sc(111) on Sn-ended Zr₂SnC(0001) (211 MAX structure)", "family": "metal films on conducting carbides and nitrides", "design": {"metal": "Al3Sc(111)", "substrate": "Zr2SnC(0001):Sn"}, "interface": "Al₃Sc(111) on Sn-ended Zr₂SnC(0001) (211 MAX structure)", "metal_structure": "L1₂", "model": "A clean film on a clean face, at 0 K. It is strained to a common cell with at least six of its atoms to a layer, and never to a smaller one or a multiple of that, even where the two lattices match, so it usually meets the face at many different sites. The work of adhesion is the work to part them, or twice the metal's surface energy if that is less. The contact angle follows from it by the Young–Dupré equation.", "method": "r²SCAN+rVV10 with PAW at 450 eV, in the DFT code. The learned potential PET-MAD searched for the face's reconstruction and the film's placing, and DFT relaxed the lowest that it found, with the ceramic's lower half held and the film's outer layers rigid. There is no dipole correction. Each material's crystal and surface energy, and an insulator's band edges, were calculated once beforehand, and aren't among this design's timed runs.", "check_against_measurements": {"summary": "The work of adhesion was compared with published wetting, mostly read at second hand (Samsonov 1980, Xiao 1996, Nicholas 1998, Frage 2002, and others). Nearly all is of liquid drops, whose works were divided by 0.78, the median ratio of the liquids' measured tensions to the calculated surface energies. Only six pairs on these crystals were scored, too few for a verdict. Changes between Ag, Cu, Co and Ni on TiN were 0.89 J/m² off, against 1.68 for predicting none. The one change of substrate was 2.7 J/m² off, against a single doubtful angle for Co on ZrN, so the least change is supported only for a change of metal. On TiN and TiC, Ag, Cu, Co and Sn came out 0.5 to 1.2 J/m² too high. Pairs that reacted in the laboratory or were disputed were left out, though some are allowed here, such as Co on TiC. The angle was not scored, and the height is unchecked. Those six are all on the rock salt structure. Two that were found later, Cu on Mo₂C and Ag on Ti₂SnC, were missed by 0.1 and 0.2 J/m². The second was calculated to wet fully, so its value is just twice silver's surface energy. The other structures are unchecked, as are films of Sb, Bi and compounds.", "properties": {"work of adhesion": {"bar": "missed, with an error in a change of 1.30 J/m² where at most 0.45 was allowed, on 4 independent changes where 8 were needed", "least_change_taken_as_resolved": "1.5 J/m²"}}}, "known_limit": "The work to part is the strained film's, while the metal's surface energy is the unstrained one. The contact angle, the cap on the work of adhesion and any interface energy therefore mix the two, and may be biased where the strain changes the film's area by over 5%, as it does in this cell. The size of that bias wasn't calculated.", "warnings": ["This face's ending names its highest atoms, or an ionic crystal's highest cation, which needn't make up its whole outer plane.", "The film is perfectly ordered, and none of its elements is let gather at a face. Its contact angle is only formal."], "work_of_adhesion_J_per_m2": 2.1, "work_to_part_J_per_m2": 2.1, "work_to_part_before_sides_relax_J_per_m2": 2.27, "work_to_part_by_PET_MAD_J_per_m2": 1.87, "given_back_as_sides_relax_J_per_m2": {"film": 0.07, "ceramic": 0.1}, "contact_angle_degrees": 67, "metal_surface_energy_J_per_m2": 1.5, "ceramic_surface_energy_mean_of_both_faces_J_per_m2": 2.14, "first_layer_above_highest_ceramic_atom_angstrom": 2.5, "first_layer_to_nearest_ceramic_atom": {"Al–Sn": {"least_angstrom": 2.72, "mean_angstrom": 2.87, "film_atoms": 12, "film_atoms_near_the_least": 12, "near_means_within_angstrom": 0.35}, "Al–Zr": {"least_angstrom": 4.92, "mean_angstrom": 5.12, "film_atoms": 12, "film_atoms_near_the_least": 9, "near_means_within_angstrom": 0.35}, "Al–C": {"least_angstrom": 6.22, "mean_angstrom": 6.34, "film_atoms": 12, "film_atoms_near_the_least": 12, "near_means_within_angstrom": 0.35}, "Sc–Sn": {"least_angstrom": 2.88, "mean_angstrom": 2.94, "film_atoms": 4, "film_atoms_near_the_least": 4, "near_means_within_angstrom": 0.35}, "Sc–Zr": {"least_angstrom": 4.98, "mean_angstrom": 5.07, "film_atoms": 4, "film_atoms_near_the_least": 4, "near_means_within_angstrom": 0.35}, "Sc–C": {"least_angstrom": 6.09, "mean_angstrom": 6.33, "film_atoms": 4, "film_atoms_near_the_least": 4, "near_means_within_angstrom": 0.35}}, "in_the_top_angstrom_of_a_cell_of_the_bare_face": "1 Sn", "area_angstrom2": 127.5, "film_principal_strains": [0.0517, 0.0517], "angle_as_laid_between_film_shortest_in_plane_bond_and_face_shortest_repeat_degrees": 13.9, "k_mesh": [3, 3, 1], "crystals": ["Zr₂SnC is indexed in P63/mmc, with a = 3.366 Å, c = 14.620 Å, as DFT relaxed it. It started from the Materials Project's entry mp-4613, which PET-MAD relaxed first.", "Al₃Sc is indexed in Pm-3m, with a = 4.079 Å, as DFT relaxed it. It started from the Materials Project's entry mp-2121, which PET-MAD relaxed first."], "structure_relaxed_by_PET_MAD": {"cell_angstrom": [[-3.366, 11.658, 0.0], [-11.779, 2.915, 0.0], [0.0, 0.0, 32.753]], "elements": ["Sn", "Sn", "Sn", "Sn", "Sn", "Sn", "Sn", "Sn", "Sn", "Sn", "Sn", "Sn", "Sn", "Zr", "Zr", "Zr", "Zr", "Zr", "Zr", "Zr", "Zr", "Zr", "Zr", "Zr", "Zr", "Zr", "C", "C", "C", "C", "C", "C", "C", "C", "C", "C", "C", "C", "C", "Zr", "Zr", "Zr", "Zr", "Zr", "Zr", "Zr", "Zr", "Zr", "Zr", "Zr", "Zr", "Zr", "Sn", "Sn", "Sn", "Sn", "Sn", "Sn", "Sn", "Sn", "Sn", "Sn", "Sn", "Sn", "Sn", "Zr", "Zr", "Zr", "Zr", "Zr", "Zr", "Zr", "Zr", "Zr", "Zr", "Zr", "Zr", "Zr", "C", "C", "C", "C", "C", "C", "C", "C", "C", "C", "C", "C", "C", "Zr", "Zr", "Zr", "Zr", "Zr", "Zr", "Zr", "Zr", "Zr", "Zr", "Zr", "Zr", "Zr", "Al", "Al", "Al", "Al", "Al", "Al", "Al", "Al", "Al", "Al", "Al", "Al", "Sc", "Sc", "Sc", "Sc", "Al", "Al", "Al", "Al", "Al", "Al", "Al", "Al", "Al", "Al", "Al", "Al", "Sc", "Sc", "Sc", "Sc", "Al", "Al", "Al", "Al", "Al", "Al", "Al", "Al", "Al", "Al", "Al", "Al", "Sc", "Sc", "Sc", "Sc", "Al", "Al", "Al", "Al", "Al", "Al", "Al", "Al", "Al", "Al", "Al", "Al", "Sc", "Sc", "Sc", "Sc"], "positions_angstrom": [[-4.942, 6.898, 17.79], [-13.406, 9.612, 17.79], [-9.981, 9.629, 17.725], [-3.477, 3.937, 17.793], [-11.51, 6.806, 17.788], [-8.217, 6.741, 17.716], [-1.754, 1.174, 17.725], [-10.088, 3.891, 17.743], [-6.815, 3.668, 17.782], [-3.501, 9.948, 17.779], [-11.917, 12.497, 17.729], [-8.526, 12.576, 17.724], [-6.711, 9.827, 17.721], [-3.354, 7.795, 15.337], [-11.782, 10.654, 15.334], [-8.41, 10.688, 15.316], [-1.666, 4.845, 15.338], [-10.05, 7.758, 15.289], [-6.695, 7.782, 15.329], [-11.77, 4.877, 15.319], [-8.398, 4.84, 15.318], [-5.066, 4.856, 15.338], [-13.48, 13.601, 15.32], [-6.765, 1.912, 15.294], [-3.389, 1.97, 15.333], [-5.057, 10.734, 15.29], [-13.462, 11.652, 14.078], [-10.106, 11.644, 14.059], [-6.737, 11.679, 14.058], [-11.771, 8.727, 14.076], [-8.392, 8.742, 14.057], [-5.033, 8.76, 14.075], [-10.078, 5.823, 14.059], [-6.72, 5.83, 14.076], [-3.362, 5.831, 14.106], [-8.425, 2.902, 14.059], [-5.067, 2.919, 14.077], [-1.687, 2.924, 14.078], [-3.369, 11.677, 14.059], [-5.035, 6.806, 12.835], [-13.462, 9.708, 12.836], [-10.094, 9.711, 12.818], [-3.372, 3.897, 12.836], [-11.776, 6.8, 12.822], [-8.395, 6.8, 12.816], [-1.689, 0.993, 12.817], [-10.096, 3.888, 12.817], [-6.734, 3.887, 12.822], [-3.362, 9.723, 12.822], [-11.789, 12.619, 12.818], [-8.42, 12.636, 12.819], [-6.724, 9.724, 12.818], [-3.366, 7.772, 10.399], [-11.779, 10.687, 10.399], [-8.414, 10.687, 10.399], [-1.683, 4.858, 10.399], [-10.096, 7.772, 10.399], [-6.731, 7.772, 10.399], [-11.779, 4.858, 10.399], [-8.414, 4.858, 10.399], [-5.048, 4.858, 10.399], [-13.462, 13.602, 10.399], [-6.731, 1.943, 10.399], [-3.366, 1.943, 10.399], [-5.048, 10.687, 10.399], [-5.05, 6.805, 7.977], [-13.464, 9.72, 7.977], [-10.098, 9.72, 7.977], [-3.367, 3.89, 7.977], [-11.781, 6.805, 7.977], [-8.415, 6.805, 7.977], [-1.684, 0.976, 7.977], [-10.098, 3.89, 7.977], [-6.732, 3.89, 7.977], [-3.367, 9.72, 7.977], [-11.781, 12.634, 7.977], [-8.415, 12.634, 7.977], [-6.732, 9.72, 7.977], [-13.464, 11.663, 6.723], [-10.098, 11.663, 6.723], [-6.732, 11.663, 6.723], [-11.781, 8.748, 6.723], [-8.415, 8.748, 6.723], [-5.05, 8.748, 6.723], [-10.098, 5.834, 6.723], [-6.732, 5.834, 6.723], [-3.367, 5.834, 6.723], [-8.415, 2.919, 6.723], [-5.05, 2.919, 6.723], [-1.684, 2.919, 6.723], [-0.002, 0.004, 6.723], [-3.367, 7.777, 5.5], [-11.781, 10.691, 5.5], [-8.415, 10.691, 5.5], [-1.684, 4.862, 5.5], [-10.098, 7.777, 5.5], [-6.733, 7.777, 5.5], [-11.781, 4.862, 5.5], [-8.415, 4.862, 5.5], [-5.05, 4.862, 5.5], [-13.464, 13.606, 5.5], [-6.733, 1.947, 5.5], [-3.367, 1.947, 5.5], [-5.05, 10.691, 5.5], [-9.944, 10.299, 20.34], [-15.75, 11.654, 20.282], [-11.726, 16.151, 20.192], [-17.528, 17.45, 20.256], [-7.89, 12.304, 20.338], [-13.72, 13.844, 20.194], [-9.69, 18.22, 20.265], [-15.602, 19.59, 20.277], [-7.181, 9.529, 20.351], [-12.945, 11.037, 20.26], [-8.809, 15.48, 20.276], [-14.709, 16.713, 20.2], [-10.75, 13.228, 20.266], [-16.728, 14.454, 20.281], [-12.685, 19.022, 20.283], [-18.442, 20.428, 20.218], [-12.508, 12.661, 22.572], [-6.643, 11.178, 22.601], [-14.285, 18.444, 22.567], [-8.34, 17.064, 22.561], [-10.44, 14.899, 22.562], [-16.336, 16.268, 22.573], [-8.778, 9.014, 22.599], [-14.609, 10.446, 22.565], [-9.586, 11.947, 22.597], [-15.424, 13.36, 22.569], [-11.296, 17.78, 22.58], [-17.203, 19.19, 22.562], [-13.374, 15.571, 22.548], [-7.518, 14.121, 22.55], [-11.7, 9.71, 22.55], [-5.782, 8.3, 22.55], [-9.173, 13.624, 24.898], [-15.062, 15.081, 24.898], [-10.856, 19.453, 24.898], [-16.745, 20.91, 24.898], [-11.276, 11.438, 24.898], [-17.166, 12.895, 24.898], [-12.959, 17.267, 24.898], [-18.849, 18.724, 24.898], [-12.118, 14.352, 24.898], [-18.007, 15.81, 24.898], [-13.8, 20.181, 24.898], [-19.69, 21.639, 24.898], [-8.332, 10.709, 24.898], [-14.221, 12.166, 24.898], [-10.014, 16.538, 24.898], [-15.904, 17.995, 24.898], [-10.014, 10.223, 27.254], [-15.904, 11.68, 27.254], [-11.697, 16.052, 27.254], [-17.587, 17.51, 27.254], [-7.911, 12.409, 27.254], [-13.8, 13.866, 27.254], [-9.594, 18.238, 27.254], [-15.483, 19.696, 27.254], [-7.069, 9.494, 27.254], [-12.959, 10.952, 27.254], [-8.752, 15.324, 27.254], [-14.642, 16.781, 27.254], [-10.856, 13.138, 27.254], [-16.745, 14.595, 27.254], [-12.538, 18.967, 27.254], [-18.428, 20.424, 27.254]]}, "structure_relaxed_by_DFT": {"cell_angstrom": [[-3.366, 11.658, 0.0], [-11.779, 2.915, 0.0], [0.0, 0.0, 32.753]], "elements": ["Sn", "Sn", "Sn", "Sn", "Sn", "Sn", "Sn", "Sn", "Sn", "Sn", "Sn", "Sn", "Sn", "Zr", "Zr", "Zr", "Zr", "Zr", "Zr", "Zr", "Zr", "Zr", "Zr", "Zr", "Zr", "Zr", "C", "C", "C", "C", "C", "C", "C", "C", "C", "C", "C", "C", "C", "Zr", "Zr", "Zr", "Zr", "Zr", "Zr", "Zr", "Zr", "Zr", "Zr", "Zr", "Zr", "Zr", "Sn", "Sn", "Sn", "Sn", "Sn", "Sn", "Sn", "Sn", "Sn", "Sn", "Sn", "Sn", "Sn", "Zr", "Zr", "Zr", "Zr", "Zr", "Zr", "Zr", "Zr", "Zr", "Zr", "Zr", "Zr", "Zr", "C", "C", "C", "C", "C", "C", "C", "C", "C", "C", "C", "C", "C", "Zr", "Zr", "Zr", "Zr", "Zr", "Zr", "Zr", "Zr", "Zr", "Zr", "Zr", "Zr", "Zr", "Al", "Al", "Al", "Al", "Al", "Al", "Al", "Al", "Al", "Al", "Al", "Al", "Sc", "Sc", "Sc", "Sc", "Al", "Al", "Al", "Al", "Al", "Al", "Al", "Al", "Al", "Al", "Al", "Al", "Sc", "Sc", "Sc", "Sc", "Al", "Al", "Al", "Al", "Al", "Al", "Al", "Al", "Al", "Al", "Al", "Al", "Sc", "Sc", "Sc", "Sc", "Al", "Al", "Al", "Al", "Al", "Al", "Al", "Al", "Al", "Al", "Al", "Al", "Sc", "Sc", "Sc", "Sc"], "positions_angstrom": [[-4.91, 6.931, 17.759], [-13.369, 9.552, 17.761], [-9.943, 9.604, 17.708], [-3.535, 3.932, 17.764], [-11.498, 6.823, 17.751], [-8.094, 6.681, 17.726], [-1.743, 1.298, 17.724], [-10.115, 3.878, 17.737], [-6.822, 3.661, 17.752], [-3.506, 9.91, 17.741], [-12.028, 12.427, 17.727], [-8.566, 12.571, 17.709], [-6.687, 9.891, 17.702], [-3.353, 7.789, 15.31], [-11.771, 10.646, 15.309], [-8.409, 10.689, 15.295], [-1.669, 4.845, 15.311], [-10.04, 7.753, 15.284], [-6.692, 7.797, 15.307], [-11.77, 4.884, 15.298], [-8.398, 4.839, 15.301], [-5.065, 4.857, 15.313], [-13.485, 13.598, 15.3], [-6.775, 1.91, 15.292], [-3.401, 1.962, 15.307], [-5.051, 10.744, 15.284], [-13.456, 11.649, 14.069], [-10.104, 11.643, 14.049], [-6.739, 11.679, 14.047], [-11.76, 8.721, 14.069], [-8.389, 8.746, 14.047], [-5.031, 8.77, 14.067], [-10.075, 5.826, 14.048], [-6.723, 5.836, 14.071], [-3.362, 5.83, 14.091], [-8.426, 2.902, 14.05], [-5.076, 2.915, 14.07], [-1.691, 2.919, 14.069], [-3.368, 11.679, 14.046], [-5.036, 6.805, 12.817], [-13.46, 9.706, 12.816], [-10.092, 9.707, 12.803], [-3.372, 3.894, 12.817], [-11.774, 6.799, 12.808], [-8.393, 6.799, 12.805], [-1.688, 0.991, 12.804], [-10.094, 3.888, 12.805], [-6.734, 3.886, 12.81], [-3.361, 9.721, 12.807], [-11.788, 12.617, 12.806], [-8.422, 12.636, 12.804], [-6.72, 9.723, 12.802], [-3.366, 7.772, 10.399], [-11.779, 10.687, 10.399], [-8.414, 10.687, 10.399], [-1.683, 4.858, 10.399], [-10.096, 7.772, 10.399], [-6.731, 7.772, 10.399], [-11.779, 4.858, 10.399], [-8.414, 4.858, 10.399], [-5.048, 4.858, 10.399], [-13.462, 13.602, 10.399], [-6.731, 1.943, 10.399], [-3.366, 1.943, 10.399], [-5.048, 10.687, 10.399], [-5.05, 6.805, 7.977], [-13.464, 9.72, 7.977], [-10.098, 9.72, 7.977], [-3.367, 3.89, 7.977], [-11.781, 6.805, 7.977], [-8.415, 6.805, 7.977], [-1.684, 0.976, 7.977], [-10.098, 3.89, 7.977], [-6.732, 3.89, 7.977], [-3.367, 9.72, 7.977], [-11.781, 12.634, 7.977], [-8.415, 12.634, 7.977], [-6.732, 9.72, 7.977], [-13.464, 11.663, 6.723], [-10.098, 11.663, 6.723], [-6.732, 11.663, 6.723], [-11.781, 8.748, 6.723], [-8.415, 8.748, 6.723], [-5.05, 8.748, 6.723], [-10.098, 5.834, 6.723], [-6.732, 5.834, 6.723], [-3.367, 5.834, 6.723], [-8.415, 2.919, 6.723], [-5.05, 2.919, 6.723], [-1.684, 2.919, 6.723], [-0.002, 0.004, 6.723], [-3.367, 7.777, 5.5], [-11.781, 10.691, 5.5], [-8.415, 10.691, 5.5], [-1.684, 4.862, 5.5], [-10.098, 7.777, 5.5], [-6.733, 7.777, 5.5], [-11.781, 4.862, 5.5], [-8.415, 4.862, 5.5], [-5.05, 4.862, 5.5], [-13.464, 13.606, 5.5], [-6.733, 1.947, 5.5], [-3.367, 1.947, 5.5], [-5.05, 10.691, 5.5], [-9.94, 10.283, 20.349], [-15.733, 11.678, 20.297], [-11.735, 16.121, 20.208], [-17.526, 17.462, 20.25], [-7.911, 12.303, 20.347], [-13.734, 13.877, 20.212], [-9.672, 18.204, 20.257], [-15.592, 19.558, 20.29], [-7.179, 9.538, 20.351], [-12.971, 11.031, 20.254], [-8.825, 15.473, 20.294], [-14.674, 16.709, 20.217], [-10.758, 13.224, 20.224], [-16.732, 14.456, 20.238], [-12.685, 19.019, 20.244], [-18.442, 20.426, 20.18], [-12.499, 12.669, 22.552], [-6.634, 11.176, 22.577], [-14.274, 18.449, 22.543], [-8.315, 17.066, 22.557], [-10.444, 14.885, 22.54], [-16.337, 16.249, 22.555], [-8.79, 9.001, 22.579], [-14.623, 10.424, 22.561], [-9.598, 11.955, 22.574], [-15.44, 13.368, 22.544], [-11.314, 17.787, 22.556], [-17.22, 19.205, 22.556], [-13.374, 15.572, 22.544], [-7.506, 14.115, 22.523], [-11.711, 9.722, 22.52], [-5.797, 8.289, 22.519], [-9.177, 13.625, 24.877], [-15.067, 15.082, 24.877], [-10.86, 19.454, 24.877], [-16.75, 20.912, 24.877], [-11.281, 11.439, 24.877], [-17.17, 12.896, 24.877], [-12.964, 17.268, 24.877], [-18.853, 18.726, 24.877], [-12.122, 14.354, 24.877], [-18.012, 15.811, 24.877], [-13.805, 20.183, 24.877], [-19.695, 21.64, 24.877], [-8.336, 10.71, 24.877], [-14.226, 12.168, 24.877], [-10.019, 16.54, 24.877], [-15.908, 17.997, 24.877], [-10.019, 10.225, 27.232], [-15.908, 11.682, 27.232], [-11.702, 16.054, 27.232], [-17.591, 17.511, 27.232], [-7.915, 12.411, 27.232], [-13.805, 13.868, 27.232], [-9.598, 18.24, 27.232], [-15.488, 19.697, 27.232], [-7.074, 9.496, 27.232], [-12.964, 10.953, 27.232], [-8.757, 15.325, 27.232], [-14.646, 16.783, 27.232], [-10.86, 13.139, 27.232], [-16.75, 14.597, 27.232], [-12.543, 18.969, 27.232], [-18.433, 20.426, 27.232]]}, "run_times": ["search of a film's placings with PET-MAD (168 atoms): 86 s on 16 vCPUs (Intel Xeon).", "r²SCAN+rVV10 relaxation of a slab, 5 runs (64 to 168 atoms): 48 to 611 s each on 16 vCPUs (AMD EPYC)."]}